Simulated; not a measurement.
{"formula": "CaZnSi2O6", "space_group": "C2/c", "property": "refractive index and optical absorption", "method": {"name": "r²SCAN by independent particles, moved to HSE06's gap, without excitons, local fields, phonons or spin–orbit coupling", "program": "dft", "known_error": "In our tests on 54 crystals with direct gaps over 1.2 eV, it missed the refractive index measured below the gap by 3% on average, while Abbe numbers were about a quarter too high, and absorption near the edge was often only half the measured."}, "notes": ["The onsets share the error of HSE06's gap. In our tests on 19 crystals other than halides to which it gave over 6 eV, HSE06 missed the measured gap, mostly an edge of absorption, by 0.65 eV on average, and was usually too narrow.", "The remaining notes are on the crystal's structure and ground state.", "A crystal with this formula and space group has been made, but this one began from another, predicted structure, and needn't have the same arrangement of atoms.", "The gap in r²SCAN is typically 20 to 30% too narrow, by our tests."], "values": {"refractive_index_at_long_wavelengths": 1.64, "electronic_permittivity": 2.69, "refractive_index_at_589_nm": 1.65, "refractive_index_at_589_nm_by_polarisation": {"at 11° from a": 1.63, "along b": 1.65, "at 31° from c": 1.68}, "birefringence_at_long_wavelengths": 0.045, "birefringence_at_589_nm": 0.047, "abbe_number": 68, "onset_of_direct_absorption_at_1_per_μm_eV": 6.38, "onset_above_band_gap_eV": 0.34, "onset_of_direct_absorption_at_10_per_μm_eV": 7.71, "direct_absorption_at_589_nm_per_μm": 0, "efficiency_of_an_ideal_solar_cell_0.5_μm_thick_by_direct_absorption_percent": 0.0}, "measured": ["Measured: refractive index 1.72 (powder, at 589 nm, middle principal value, optical microscopy)."], "structure": {"cell": {"a": 9.942, "b": 9.827, "c": 5.454, "beta": 110.84}, "sites": [["Ca", "4e", 0, 0.1089, 0.25], ["Zn", "4e", 0, 0.7638, 0.25], ["Si", "8f", 0.1952, 0.42, 0.1963], ["O", "8f", 0.1131, 0.2773, 0.1032], ["O", "8f", 0.1299, 0.0896, 0.6872], ["O", "8f", 0.1497, 0.4797, 0.4382]], "relaxed_in": "r²SCAN", "starting_structure": "a calculated one from the Alexandria database"}, "ground_state": {"method": "r²SCAN", "program": "dft", "energy_above_hull_meV_per_atom": 33, "magnetic_order": "none"}, "notes_on_the_results": {"notes": ["Every transition is moved up by 1.24 eV, which makes the least direct gap 6.18 eV, as in HSE06. The band gap in HSE06 is 6.04 eV, and without phonons nothing is absorbed between the two.", "The transition across r²SCAN's least direct gap, at Γ, is weak: its Kane energy 2|p|²/m is 0.78 eV, as a mean over polarisations. That is summed over the 3 transitions within about 0.03 eV of the lowest. The first transition at that point whose mean Kane energy is 1 eV or more lies 0.45 eV higher.", "Some polarisation reaches 1 per μm at 6.22 eV, and at 6.64 eV all of them do, a spread of 0.42 eV. The first polarisation lies at 9° from c and the last at 36° from a, 85° apart.", "Up to 13 eV, the mean ε₂, smoothed by 0.1 eV, has a peak of 3.4 at 12.1 eV.", "The remaining notes are on the crystal's structure and ground state.", "Another structure of this formula, a measured one (COD 2014614) in space group C2/c too but with its atoms arranged differently, lies 24 meV per atom below the crystal."]}, "run_times": {"this_property": ["HSE06 single point with band energies (20 atoms, 24 k-points, bands at 4 k-points): 18 s on 16 vCPUs (AMD EPYC).", "r²SCAN single point with independent-particle optics (20 atoms, 75 k-points, 132 bands, k·p interpolation between the k-points): 71 s on 4 vCPUs (AMD EPYC).", "r²SCAN single point with independent-particle optics (20 atoms, 75 k-points, 1 k-point for the optics, 47 empty bands): 25 s on 4 vCPUs (AMD EPYC).", "Together these used 11 vCPU-minutes."]}}